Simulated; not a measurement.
{"formula": "Pt2ScO6", "space_group": "P-31m", "property": "Bader charges", "method": {"name": "r²SCAN, with Bader's analysis of the density", "program": "our DFT code", "known_error": "In our tests on over 100 crystals, our DFT code's and VASP's mean charges of an element differed by 0.01 e in the median, and by about 0.3 e at most, in perchlorates, where our DFT code's match a calculation with all the electrons."}, "notes": ["A Bader charge is not an oxidation state: in a salt it's usually smaller, and in an alloy it also counts how the atoms share the space.", "Our own script averages the atoms' charges, and gives any maximum of the density on a bond between two like atoms of a non-metal or metalloid to those atoms.", "Electrons between the atoms, as in an electride, count as an atom's unless the density has a maximum there.", "The values leave out spin–orbit coupling.", "The remaining notes are on the crystal's structure and ground state.", "Without a U, r²SCAN can turn an insulating oxide or halide with moments into a metal.", "r²SCAN can give a metal moments that are too large, or that the real one lacks, and can choose the wrong order."], "caution": "The crystal's structure or ground state is in some doubt; see the notes after the results.", "structure": {"cell": {"a": 5.151, "c": 4.454}, "sites": [["Pt", "2c", "1/3", "2/3", 0], ["Sc", "1b", 0, 0, 0.5], ["O", "6k", 0.3456, 0, 0.2375]], "relaxed_in": "r²SCAN", "starting_structure": "a calculated one from the Alexandria database"}, "values": {"mean_charges_e": {"Pt": 1.76, "Sc": 2.17, "O": -0.95}, "mean_basin_volumes_Å3": {"Pt": 11.9, "Sc": 8.7, "O": 11.6}}, "ground_state": {"method": "r²SCAN", "program": "our DFT code", "energy_above_hull_meV_per_atom": 93, "magnetic_order": "ferromagnetic"}, "notes_on_the_results": {"notes": ["The remaining notes are on the crystal's structure and ground state.", "The Pt ions lie on a symmetry axis and, by a rough count from the net moment, may have their d level partly filled. Uniform strains that split it led to no clearly lower state, but no run started from a Jahn–Teller distortion that alternates from ion to ion. So r²SCAN could have missed a gap that needs such a distortion, or an order of the orbitals or charges.", "Spin–orbit coupling takes the ground state's density of states at the Fermi level from 0.48 to 0.63 per eV per atom. So large a change may come from a sharp peak, and is then unreliable."]}, "run_times": {"this_property": ["Our DFT code, r²SCAN single point with Bader charges (9 atoms, 1,100 k-points, spin-polarised): 19 s on 16 vCPUs (AMD EPYC)."]}}